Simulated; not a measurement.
{"formula": "Ba6TeS5", "space_group": "C2/m", "property": "band gap", "method": {"name": "HSE06, without phonons or spin–orbit coupling, but for the values that name the coupling", "program": "dft", "known_error": "In our tests on 150 semiconductors to which it gave 1 to 4 eV, HSE06 missed the measured gap by 0.3 eV on average, and was up to about 1 eV too narrow in ionic ones."}, "notes": ["The change that spin–orbit coupling makes to the gap is from HSE06 made self-consistent with it.", "In our tests on 16 gaps under 4 eV, HSE06 with the coupling was 0.2 eV narrower than measured on average, and it can be 1 eV narrower in an ionic crystal.", "Coordinates of k are in the reciprocal axes of the conventional cell."], "structure": {"cell": {"a": 7.965, "b": 13.789, "c": 7.955, "beta": 109.55}, "sites": [["Ba", "4i", 0.2614, 0, 0.7402], ["Ba", "8j", 0.2397, 0.3255, 0.7443], ["Te", "2a", 0, 0, 0], ["S", "2d", 0, 0.5, 0.5], ["S", "4g", 0, 0.333, 0], ["S", "4h", 0, 0.1642, 0.5]], "relaxed_in": "r²SCAN+rVV10", "starting_structure": "a calculated one from the Alexandria database"}, "values": {"band_gap_eV": 2.78, "gap_type": "indirect", "valence_top_at": "Γ", "conduction_bottom_at": "zone-boundary point k = (0.5, 0.5, −0.5)", "least_direct_gap_eV": 2.93, "least_direct_gap_at": "zone-boundary point k = (0.5, 0.5, −0.5)", "band_gap_with_spin_orbit_eV": 2.65, "least_direct_gap_with_spin_orbit_eV": 2.77}, "ground_state": {"method": "r²SCAN+rVV10", "program": "dft", "energy_above_hull_meV_per_atom": 27, "band_gap_eV": 2.25, "band_gap_with_spin_orbit_eV": 2.12, "magnetic_order": "none"}, "run_times": {"this_property": ["HSE06 single point with band energies, 2 runs (12 atoms): 17 s (12 k-points, bands at 1 k-point) and 33 s (3×3×3 k-mesh, bands at 7 k-points) on 16 vCPUs (AMD EPYC).", "HSE06+SOC single point with band energies (12 atoms, 12 k-points, bands at 1 k-point): 3.3 min on 16 vCPUs (AMD EPYC).", "Together these used 66 vCPU-minutes."]}}